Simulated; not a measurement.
{"series": "the passivants of one O vacancy (at O203, a vacancy of O) in a stack of SiO₂ on strained Si₀.₅Ge₀.₅(001), by the passivant", "what_changes": "the passivant", "about": "These values are gathered from the members' own records, and the series may have further members that aren't given here. A pair of members is compared in the methods that have both. The methods disagree on it if two put it in opposite orders, each by more than any stated margin, and it's otherwise too close to tell if one is within that margin. Signs are counted likewise. A percentage is null where the mean size is within the margin. Agreement between methods doesn't show that they're right.", "quantities": [{"quantity": "the binding energy against the free atoms or radicals, in eV, with the Fermi level at mid-gap in Si₀.₅Ge₀.₅", "methods_and_checks": ["Plane-wave PAW DFT, with waves that fade out about a cutoff of 510 eV and end at 561, the one k-point (¼, ¼, ¼) and 0.01 eV of Gaussian smearing. The meta-GGA r²SCAN and the screened hybrid HSE06 each relaxed all the atoms, at a fixed lattice. The learned potential PET-MAD proposed the forms. Each defect is in its lowest held charge, and a group such as OH is whole unless a note says otherwise. A layer's band edges are calculated apart, in the same functional on a k-mesh, and lined up by the potential at its inner atoms. They are the bulk material's, and lack a thin layer's confinement, though a monolayer's are those of the lone sheet. A crystal's have r²SCAN's shift from spin–orbit coupling, which nothing else has, and a glass's lie in the tails of its bands. Against 10 measured activation energies of H₂'s reaction with dangling bonds and of the H's loss, with zero-point terms, HSE06 was 0.35 eV off on average (16% of their size). That missed our marks, but beat predicting no change between like cases. The others' mean misses were: HISS 0.36 eV (17%), r²SCAN 0.39 eV (18%). At the Si and Ge of a channel, its barriers counted from H₂ in the gas were on average 0.33 eV too low (21%), and its energies to free an H atom 0.48 eV too high (18%). Some of the measured barriers count from H₂ dissolved in the oxide, which could move that first error by 0.1 eV (6%) either way. Those are all in Si, SiGe, SiC or SiO₂, and no other material's, passivant's or step's energy was checked. r²SCAN's anharmonic X–H stretches were on average 2.6% from 12 measured ones, some of them on free surfaces. That failed our check, as it did no better between like cases than predicting no change. Against 10 measured levels of dangling bonds at Si and SiC under SiO₂, HSE06 was 0.58 eV off on average (28% of the gap). That failed our check, as it did no better between like cases than predicting no change. On Si its +1/0 levels were on average 0.31 eV too low (28%), and its 0/−1 levels 0.13 eV too high (12%). On SiC those of a C adatom over a second-layer C, which may not be the measured centre, were 2.01 eV too high (62%). Against 46 measured levels of main-group defects in bulk crystals, placed in the middle of such stacks' channels, HSE06 gave a value for 43, and was 0.13 eV off on average (7% of the gap). That missed our marks, but beat predicting no change between like cases. Against 24 measured levels of transition metals placed likewise, HSE06 was 0.18 eV off on average (13% of the gap). That passed our check. Against 9 measured levels in insulators, which are less surely assigned, HSE06 gave a value for 7, and was 0.54 eV off on average (8% of the insulator's calculated gap), mostly too low. That missed our marks, but beat predicting no change between like cases. Against 36 measured valence offsets at insulators, HSE06 was 0.73 eV off on average (36% of their size), mostly too low. That missed our marks, but beat predicting no change between like cases. HSE06's isotropic hyperfine couplings were a median of 22% from 9 measured ones. That missed our marks, but beat predicting no change between like cases. For SiO₂ on strained Si₀.₅Ge₀.₅(001), the HSE06 barrier for electrons from Si₀.₅Ge₀.₅ into amorphous SiO₂, as a mean over its interfaces, is 0.70 eV (23%) under one laboratory's measurement. On SiO₂ on strained Si₀.₅Ge₀.₅(001): The disorder of so small a cell leaves a built-in field of about 0.5 V/nm in the film, in HSE06, which shifts its levels with depth."], "members": [{"member": "2 H", "HSE06": 4.93, "HISS": 5.13, "r²SCAN": 5.16}, {"member": "H", "note": "At mid-gap HSE06 has the charge 0 when bare, and −1 with the passivant.", "HSE06": 1.51, "HISS": 1.39, "r²SCAN": 1.79}], "agreement": {"margin": 0.05, "all methods": {"on_each_member's_sign": {"agree": 2, "disagree": 0}, "on_each_pair's_order": {"agree": 1, "disagree": 0}}, "HISS against HSE06": {"on_each_member's_sign": {"agree": 2, "disagree": 0}, "on_each_pair's_order": {"agree": 1, "disagree": 0}, "mean_difference": 0.04, "mean_absolute_difference_as_percent_of_the_mean_size": 5.0, "mean_absolute_difference_in_changes_between_members_as_percent_of_their_mean_size": 9.4}, "r²SCAN against HSE06": {"on_each_member's_sign": {"agree": 2, "disagree": 0}, "on_each_pair's_order": {"agree": 1, "disagree": 0}, "mean_difference": 0.255, "mean_absolute_difference_as_percent_of_the_mean_size": 7.9, "mean_absolute_difference_in_changes_between_members_as_percent_of_their_mean_size": 1.5}}}, {"quantity": "the energy that passivation takes up, in eV, with atoms exchanged with their elements and the Fermi level at mid-gap in Si₀.₅Ge₀.₅", "methods_and_checks": ["Plane-wave PAW DFT, with waves that fade out about a cutoff of 510 eV and end at 561, the one k-point (¼, ¼, ¼) and 0.01 eV of Gaussian smearing. The meta-GGA r²SCAN and the screened hybrid HSE06 each relaxed all the atoms, at a fixed lattice. The learned potential PET-MAD proposed the forms. Each defect is in its lowest held charge, and a group such as OH is whole unless a note says otherwise. A layer's band edges are calculated apart, in the same functional on a k-mesh, and lined up by the potential at its inner atoms. They are the bulk material's, and lack a thin layer's confinement, though a monolayer's are those of the lone sheet. A crystal's have r²SCAN's shift from spin–orbit coupling, which nothing else has, and a glass's lie in the tails of its bands. Against 10 measured activation energies of H₂'s reaction with dangling bonds and of the H's loss, with zero-point terms, HSE06 was 0.35 eV off on average (16% of their size). That missed our marks, but beat predicting no change between like cases. The others' mean misses were: HISS 0.36 eV (17%), r²SCAN 0.39 eV (18%). At the Si and Ge of a channel, its barriers counted from H₂ in the gas were on average 0.33 eV too low (21%), and its energies to free an H atom 0.48 eV too high (18%). Some of the measured barriers count from H₂ dissolved in the oxide, which could move that first error by 0.1 eV (6%) either way. Those are all in Si, SiGe, SiC or SiO₂, and no other material's, passivant's or step's energy was checked. r²SCAN's anharmonic X–H stretches were on average 2.6% from 12 measured ones, some of them on free surfaces. That failed our check, as it did no better between like cases than predicting no change. Against 10 measured levels of dangling bonds at Si and SiC under SiO₂, HSE06 was 0.58 eV off on average (28% of the gap). That failed our check, as it did no better between like cases than predicting no change. On Si its +1/0 levels were on average 0.31 eV too low (28%), and its 0/−1 levels 0.13 eV too high (12%). On SiC those of a C adatom over a second-layer C, which may not be the measured centre, were 2.01 eV too high (62%). Against 46 measured levels of main-group defects in bulk crystals, placed in the middle of such stacks' channels, HSE06 gave a value for 43, and was 0.13 eV off on average (7% of the gap). That missed our marks, but beat predicting no change between like cases. Against 24 measured levels of transition metals placed likewise, HSE06 was 0.18 eV off on average (13% of the gap). That passed our check. Against 9 measured levels in insulators, which are less surely assigned, HSE06 gave a value for 7, and was 0.54 eV off on average (8% of the insulator's calculated gap), mostly too low. That missed our marks, but beat predicting no change between like cases. Against 36 measured valence offsets at insulators, HSE06 was 0.73 eV off on average (36% of their size), mostly too low. That missed our marks, but beat predicting no change between like cases. HSE06's isotropic hyperfine couplings were a median of 22% from 9 measured ones. That missed our marks, but beat predicting no change between like cases. For SiO₂ on strained Si₀.₅Ge₀.₅(001), the HSE06 barrier for electrons from Si₀.₅Ge₀.₅ into amorphous SiO₂, as a mean over its interfaces, is 0.70 eV (23%) under one laboratory's measurement. On SiO₂ on strained Si₀.₅Ge₀.₅(001): The disorder of so small a cell leaves a built-in field of about 0.5 V/nm in the film, in HSE06, which shifts its levels with depth."], "members": [{"member": "2 H", "HSE06": -0.4, "HISS": -0.61, "r²SCAN": -0.49}, {"member": "H", "note": "At mid-gap HSE06 has the charge 0 when bare, and −1 with the passivant.", "HSE06": 0.76, "HISS": 0.87, "r²SCAN": 0.55}], "agreement": {"margin": 0.05, "all methods": {"on_each_member's_sign": {"agree": 2, "disagree": 0}, "on_each_pair's_order": {"agree": 1, "disagree": 0}}, "HISS against HSE06": {"on_each_member's_sign": {"agree": 2, "disagree": 0}, "on_each_pair's_order": {"agree": 1, "disagree": 0}, "mean_difference": -0.05, "mean_absolute_difference_as_percent_of_the_mean_size": 27.6, "mean_absolute_difference_in_changes_between_members_as_percent_of_their_mean_size": 27.6}, "r²SCAN against HSE06": {"on_each_member's_sign": {"agree": 2, "disagree": 0}, "on_each_pair's_order": {"agree": 1, "disagree": 0}, "mean_difference": -0.15, "mean_absolute_difference_as_percent_of_the_mean_size": 25.9, "mean_absolute_difference_in_changes_between_members_as_percent_of_their_mean_size": 10.3}}}]}